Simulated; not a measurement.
{"formula": "Ca4Ag3", "space_group": "R-3m", "property": "relaxed structure and formation energy", "method": {"name": "r²SCAN", "program": "dft", "known_error": "On alloys and other crystals with few anions or none in our tests, it missed measured formation enthalpies by 0.05 eV per atom and volumes by 1.5% on average. Its competing phases and elements may have used any of our builds. Put on one zero, their energies agreed within 0.13 meV per atom in nine of ten, but about one magnetic run in fifty ended in another state."}, "notes": ["A learned potential took the relaxation's first steps, and DFT finished it. No distortion of lower symmetry was looked for, except any that an order of spins or orbitals brings, so the crystal may be unstable against one.", "The hull is built from a list of measured and predicted phases of these elements, in the same method. Most of those were relaxed by a learned potential and then loosely by DFT, which in a few left the potential's cell as it was.", "In our tests the cohesive energies of 22 transition metals missed by 0.4 eV per atom on average, and a compound carries its elements' errors in proportion.", "The states at the Fermi level are averaged over about 0.1 eV.", "A label such as Ca1 counts that element's sites, in the structure's order.", "The formation energy is relative to fcc Ca and fcc Ag.", "Our list of phases has no other structure of this formula, so none was compared."], "structure": {"cell": {"a": 5.202, "c": 25.407}, "sites": [["Ca", "6c", 0, 0, 0.1254], ["Ca", "6c", 0, 0, 0.3757], ["Ag", "3a", 0, 0, 0], ["Ag", "6c", 0, 0, 0.2518]], "relaxed_in": "r²SCAN", "before_relaxation": {"source": "a calculated one from the Alexandria database", "space_group": "R-3m", "cell": {"a": 5.228, "c": 25.68}, "sites": [["Ca", "6c", 0, 0, 0.1256], ["Ca", "6c", 0, 0, 0.3758], ["Ag", "3a", 0, 0, 0], ["Ag", "6c", 0, 0, 0.251]]}}, "values": {"formation_energy_eV_per_atom": -0.214, "energy_above_hull_meV_per_atom": 64, "cohesive_energy_eV_per_atom": 2.63, "band_gap_eV": 0.0, "states_at_fermi_level_per_eV_per_atom": 0.91, "unenhanced_sommerfeld_coefficient_mJ_per_K2_per_mol_of_atoms": 2.14, "density_g_per_cm3": 4.05, "volume_Å3_per_atom": 28.35, "magnetic_order": "none", "dimensions_of_bonding": 3, "is_polar": false, "nearest_neighbours_Å": {"Ca–Ag": 3.15}, "neighbours": {"Ca1": "5 Ag (1 at 3.19, 3 at 3.20 and 1 at 3.21 Å) and 6 Ca (3 at 3.66 and 3 at 3.67 Å)", "Ca2": "7 Ag (1 at 3.15, 3 at 3.16 and 3 at 3.19 Å) and 6 Ca (3 at 3.67 and 3 at 3.70 Å)", "Ag1": "8 Ca at 3.19 Å and 6 Ag at 3.65 Å", "Ag2": "8 Ca at 3.15 to 3.21 Å and 3 Ag at 3.65 Å"}, "lowest_mixture_of_other_formulas": [{"formula": "Ca5Ag3", "space_group": "I4/mcm", "share_of_atoms": 0.571, "formation_energy_eV_per_atom": -0.257, "structure_is_from": "the Materials Project"}, {"formula": "CaAg", "space_group": "Cmcm", "share_of_atoms": 0.429, "formation_energy_eV_per_atom": -0.306, "structure_is_from": "the Materials Project"}], "energy_above_that_mixture_meV_per_atom": 64}, "notes_on_the_results": {"notes": ["No lower state came from starting with parallel or opposed spins. The first, coarse run had moments, which died in the relaxation."]}, "run_times": {"relaxation_and_ground_state": ["The learned potential PET-MAD, first guess at the structure, which DFT may not use (7 atoms): 15 s on 4 vCPUs (AMD EPYC).", "r²SCAN single point, 11 runs: from 7 s (7 atoms, 196 k-points, light settings) to 32 s (14 atoms, 98 k-points, spin-polarised, light settings) on 4 vCPUs (AMD EPYC), summing to 2.6 min.", "r²SCAN relaxation, 2 runs (7 atoms, 196 k-points, spin-polarised, 4 steps): 12 s each on 16 vCPUs (AMD EPYC).", "r²SCAN single point with band energies (7 atoms, 256 k-points, bands at 150 k-points): 11 s on 16 vCPUs (AMD EPYC).", "Together these used 21 vCPU-minutes."]}}